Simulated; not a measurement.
{"formula": "TlCd(NO2)3", "space_group": "R3", "property": "lattice thermal conductivity", "of": {"temperature_K": 600}, "method": {"name": "the phonons' Boltzmann equation with three-phonon, four-phonon and isotope scattering, and wave-like tunnelling between branches, on forces from r²SCAN", "program": "The DFT code, phono3py 4.13 and FourPhonon 1.3, with our own scripts for the force constants", "known_error": "In our tests near 300 K, some in PBEsol, crystals that were too anharmonic for this method or had imaginary modes came out at 0.3 to 4 times the measured value."}, "notes": ["The crystal is taken as perfectly ordered, and any mixing of its elements on one kind of site, as in a solid solution, would usually lower the conductivity, and greatly if their masses differ widely.", "Wavevectors q are in the reciprocal axes of the conventional cell.", "The vibrations are calculated without spin–orbit coupling, which can shift them with such heavy atoms.", "The remaining notes are on the crystal's structure and ground state.", "The gap of an oxide of Zn, Cd, In or tetravalent Sn in r²SCAN is often half the real one.", "With spin–orbit coupling a gap in r²SCAN is usually too narrow, so it needn't be nearer the real one than the gap without."], "caution": "Some of these results are doubtful; see the notes after them.", "structure": {"cell": {"a": 7.615, "c": 9.151}, "sites": [["Tl", "3a", 0, 0, 0], ["Cd", "3a", 0, 0, 0.4758], ["N", "9b", 0.1699, 0.7814, 0.32], ["O", "9b", 0.0013, 0.7671, 0.2945], ["O", "9b", 0.1119, 0.3764, 0.4265]], "relaxed_in": "r²SCAN", "starting_structure": "a calculated one from the Materials Project"}, "values": {"conductivity_W_per_m_K": null}, "ground_state": {"method": "r²SCAN", "program": "dft", "energy_above_hull_meV_per_atom": 106, "magnetic_order": "none"}, "notes_on_the_results": {"notes": ["The conductivity isn't settled, since at 600 K the calculated widths of its phonons are on average 80.5% of their frequencies, counting none as over 100%, and we trust this perturbation theory only up to 8%. Without four-phonon scattering, whose calculated rates are unsure once they are so high, the mean width would be 18.3%. The fitted force constants give no imaginary phonon.", "The solution itself came to 1.59 W/(m K), as a mean over directions. That and the figures below may be far off, and count as no values. In our tests, crystals that were too anharmonic mostly came out at 0.4 to 0.9 times their measured conductivities, but CuI at 4 times. The force constants were fitted to the forces in 128 randomly displaced supercells, with Born charges found by perturbation theory with r²SCAN.", "By direction, the solution came to 1.57 W/(m K) in the plane of a and b, and 1.62 along c.", "The heat capacity is 2.56 MJ/(m³ K). In displacements as large as classical thermal motion's, the cubic forces are 21% of the harmonic ones. The strongest bonds set that figure, which says little of a loosely held atom. Over all the modes, most of which carry little heat, the phonons' widths are on average 80.5% of their frequencies, and would be 18.3% without four-phonon scattering. Four-phonon collisions make 65% of the scattering of those that carry the heat.", "Half of the heat is carried by phonons below 55 cm⁻¹, and nine tenths below 218, in a spectrum that reaches 1377 and whose widest gap runs from 405 to 852. Half is carried by free paths of over 0.24 nm, in modes that hold 1.8% of the heat capacity. Half is carried by phonons that are faster than 1.8 km/s, and half by those that live longer than 0.13 ps. These medians follow whichever modes still carry the heat, so more scattering can raise them.", "By frequency, in steps of 25 cm⁻¹ from zero, the shares of the heat are 30, 12, 36, 5, 1, 1, 1, 1, 6 and 5%, with 2% above 250. By branch, counted from the lowest at each wavevector, the first 6 carry 17, 9, 13, 24, 14 and 6%, and the other 27 together 18%.", "These are the 8 modes with the largest shares of the heat on this mesh of 735 wavevectors, each with its number of equivalent wavevectors, its frequency, speed and lifetime, and their joint share: branch 3 at q = (1/7, 0, 0), ×6, 22 cm⁻¹, 2.8 km/s, 0.64 ps, 5.8%; branch 1 at q = (1/7, 0, 0), ×6, 8 cm⁻¹, 2.2 km/s, 1.0 ps, 5.7%; branch 2 at q = (1/7, 0, 0), ×6, 14 cm⁻¹, 1.7 km/s, 0.94 ps, 3.1%; branch 1 at q = (1/7, 0, 1/5), ×6, 8 cm⁻¹, 1.9 km/s, 0.56 ps, 2.1%; branch 1 at q = (0, 1/7, 1/5), ×6, 11 cm⁻¹, 1.5 km/s, 0.64 ps, 1.5%; branch 3 at q = (0, 0, 1/5), ×2, 22 cm⁻¹, 2.6 km/s, 0.38 ps, 1.2%; branch 4 at q = (0, 2/7, 1), ×6, 67 cm⁻¹, 2.5 km/s, 0.24 ps, 1.1%; branch 1 at q = (1/7, 1/7, 0), ×6, 11 cm⁻¹, 1.3 km/s, 0.69 ps, 1.1%. The modes nearest Γ also stand for the longer waves that the mesh misses, so their shares, and those of the lowest frequencies, depend on the mesh. The four-phonon rates are sampled at random, so the lifetime and share of a mode that is scattered mostly that way can be far off.", "It would be 7% higher without four-phonon scattering, the same with one isotope of each element, and the same by relaxation times. Tunnelling between modes gives 98% of it, or 1.6 W/(m K), which is left out of the shares of the heat above. In grains of 100 nm, whose walls scatter every phonon, it is 1.59 W/(m K), or 100% as much. That includes 1.6 W/(m K) of tunnelling, which was calculated again with the walls' scattering added to the modes' widths. Of the heat in those grains, tunnelling aside, half is carried below 55 cm⁻¹ and nine tenths below 218, and the lowest three branches carry 38%. With tunnelling, the conductivity within such a grain is 1.57 W/(m K) along a, 1.57 along b and 1.62 along c. Tunnelling isn't calculated again for the mean values without four-phonon scattering and with one isotope of each element, but is held at 1.6 W/(m K).", "By the fitted force constants, the lowest optical mode at Γ is 37 cm⁻¹, moving the atoms mostly along c, with 55% of its kinetic energy on Tl, 21% on Cd and 17% on O; and the lowest mode of the waves that double the cell, at q = (0, 1/2, 1), is 23 cm⁻¹, with 96% of its kinetic energy on Tl. Under 40 cm⁻¹ the fit can be off by tens of cm⁻¹, and can hide a weak instability. A mode can be low because its atoms are heavy, so these shares needn't show which atom is held most loosely.", "At 600 K its phonons are strongly damped. Heat then also shifts their frequencies, which is left out, and can change the value by a third or more. The widths and the four-phonon share may be too high, and the conductivity too low, since the crystal has stiff bonds, with phonons up to 1377 cm⁻¹, and where such bonds swing, as in a molecular ion, this method can overstate four-phonon scattering.", "A separate calculation of its harmonic spectrum, by frozen waves, found no imaginary mode at its own wavevectors.", "The remaining notes are on the crystal's structure and ground state.", "Learned potentials relaxed some other structures of this formula and put them higher, and DFT didn't calculate them, so one may still be lower."]}, "run_times": {"this_property": ["Drawing of randomly displaced supercells: 2 s on 4 vCPUs (AMD EPYC).", "r²SCAN single point, 122 runs: from 7 s (33 atoms, 6 k-points) to 23 s (44 atoms, 2×2×2 k-mesh) on 4 vCPUs (AMD EPYC), summing to 28 min.", "r²SCAN single point, 10 runs: from 7 s (55 atoms, 9 k-points) to 11 s (55 atoms, 12 k-points) on 16 vCPUs (AMD EPYC), summing to 86 s.", "r²SCAN DFPT permittivity and Born charges with their ground state (11 atoms, 108 k-points, further k-points of its own for the field's response): 12 s on 16 vCPUs (AMD EPYC).", "phono3py and FourPhonon, phonon Boltzmann transport with three-phonon scattering and randomly sampled four-phonon processes, after a fit of force constants to given forces (11 atoms, 735 three-phonon q-points): 3.1 min on 16 vCPUs (AMD EPYC).", "Together these used 3.1 vCPU-hours."]}}